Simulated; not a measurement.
{"formula": "K2Zr6O13", "space_group": "C2/m", "property": "band gap", "method": {"name": "HSE06, without phonons or spin–orbit coupling, but for the values that name the coupling", "program": "dft"}, "notes": ["HSE06's band edges were sought on its k-mesh, at points where the ground state's bands lie at or near their edges, and where its own levels pointed to a narrower gap. So a place that symmetry doesn't fix is usually taken from those bands, and is only rough.", "Coordinates of k are in the reciprocal axes of the conventional cell."], "structure": {"cell": {"a": 16.778, "b": 3.995, "c": 9.901, "beta": 98.94}, "sites": [["K", "4i", 0.4577, 0, 0.251], ["Zr", "4i", 0.1137, 0, 0.0929], ["Zr", "4i", 0.1682, 0, 0.434], ["Zr", "4i", 0.2291, 0, 0.7729], ["O", "2a", 0, 0, 0], ["O", "4i", 0.0752, 0, 0.2884], ["O", "4i", 0.1333, 0, 0.6162], ["O", "4i", 0.1603, 0, 0.9121], ["O", "4i", 0.2368, 0, 0.2453], ["O", "4i", 0.2931, 0, 0.5729], ["O", "4i", 0.3525, 0, 0.8823]], "relaxed_in": "r²SCAN", "starting_structure": "a guess, made by putting other elements into another crystal's structure, and relaxing or resizing it with learned potentials"}, "values": {"band_gap_eV": 6.1, "gap_type": "indirect", "valence_top_at": "near k = (0.92, 0.25, −0.55)", "conduction_bottom_at": "zone-boundary point k = (0.5, 0.5, −0.5)", "least_direct_gap_eV": 6.14, "least_direct_gap_at": "zone-boundary point k = (0.5, 0.5, −0.5)", "band_gap_with_spin_orbit_eV": 6.1}, "ground_state": {"method": "r²SCAN", "program": "dft", "energy_above_hull_meV_per_atom": 35, "band_gap_eV": 5.01, "magnetic_order": "none"}, "notes_on_the_results": {"notes": ["Spin–orbit coupling doesn't change the gap in r²SCAN on this structure, and so is taken not to change HSE06's."], "on_the_method": {"known_error": "In our tests on 19 crystals other than halides to which it gave over 6 eV, HSE06 missed the measured gap, mostly an edge of absorption, by 0.65 eV on average, and was usually too narrow."}}, "run_times": {"this_property": ["HSE06 single point with band energies (21 atoms, 25 k-points, bands at 6 k-points): 34 s on 16 vCPUs (AMD EPYC).", "r²SCAN+SOC single point with band energies (21 atoms, 36 k-points, with a search for the band edges over many further k-points): 20 s on 16 vCPUs (AMD EPYC).", "Together these used 14 vCPU-minutes.", "Of these, the runs added for a study of the band edges with spin–orbit coupling (methods run: r²SCAN+SOC) used 5.3 vCPU-minutes.", "A calculation may also rest on runs that weren't added for it."]}}